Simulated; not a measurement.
{"material": "amorphous Si₅₄Al₃₁P₁₅ oxide", "family": "silicate glasses and oxynitrides", "design": {"base": "Si", "second": "P", "second_percent": 15, "third": "Al", "third_percent": 31, "fourth": null, "fourth_percent": 0, "nitrogen": 0}, "nominal_atomic_percent": {"Al": 10.62, "O": 65.75, "P": 5.14, "Si": 18.49}, "method": "One cell of this glass, which learned potentials quenched from the melt and DFT then relaxed. One cell's values scatter about the glass's. Springs kept the hot anions from pairing. So fast a quench leaves more disorder than a real glass has, and the composition may really crystallise or unmix. VASP then calculated the cells in r²SCAN+rVV10 at one k-point, without spin. A learned potential proposes how the ions follow a strain or a field, and directions in which it slides are pinned. That can leave one cell's modulus a fifth too high. The moduli are Voigt's averages, an upper bound. Neighbours are counted within 1.32 times the cation's usual distance to its three nearest anions, and their means are over the cations. The mean bond length averages each kind of bond's median. The formation energy is from the elements' crystals and molecules, with no correction. The electrons' responses are plain r²SCAN's. The spectrum is of independent electrons on a finer mesh, with the empty bands raised by HSE06's shift. Tauc's line is fitted where α is 30,000 to 200,000 per cm, and no gap is given where it ends well below the cells' lowest transitions. The index is at 633 nm, from ε∞ in a finite field, with that spectrum's dispersion.", "check_against_measurements": {"summary": "Against measurements on dense films and bulk glasses of oxides and oxynitrides, this method's mean error, and its root-mean-square error in a change, were: density 1% low and 5% (45 cases); Young's modulus 18% low and 21% (29 cases); index 1% high and 3% (34 cases); dielectric constant κ 3% low and 37% (76 cases); Tauc gap 13% low and 23% (31 cases, and 1 with no value). Over amorphous materials of all sorts, they were 1% high and 2% for 50 bond lengths, and 1% high and 13% for 53 coordination numbers. No formation energy or thermal conductivity was compared.", "properties": {"density": {"bar": "met", "least_change_taken_as_resolved": "12%"}, "Young's modulus": {"bar": "missed, with an error in a change of 21% (23% among films), against a bar of 11% and 64% for predicting no change", "least_change_taken_as_resolved": "26%"}, "refractive index": {"bar": "missed, with an error in a change of 4.1% among films, against a bar of 3.5% and 19% for predicting no change", "least_change_taken_as_resolved": "7%"}, "dielectric constant κ": {"bar": "missed, with an error in a change of 37% (45% among films), against a bar of 15% and 90% for predicting no change", "least_change_taken_as_resolved": "57%"}, "Tauc gap": {"bar": "missed, with an error in a change of 23%, against a bar of 9% and 39% for predicting no change", "least_change_taken_as_resolved": "26%"}, "mean bond length": {"bar": "missed, with an error in a change of 2.7% among films, against a bar of 2% and 22% for predicting no change", "least_change_taken_as_resolved": "4%"}, "mean coordination number": {"bar": "missed, with an error in a change of 13% (15% among films), against a bar of 10% and 69% for predicting no change", "least_change_taken_as_resolved": "17%"}}}, "atoms_in_the_cell": {"Al": 10, "O": 66, "P": 6, "Si": 18}, "density_g_per_cm3": 2.363, "youngs_modulus_gpa": 64.3, "mean_coordination": 4.088, "mean_bond_length_angstrom": 1.654, "formation_energy_ev_per_atom": -2.923, "static_dielectric_constant": 4.221, "refractive_index": 1.489, "tauc_gap_ev": 7.259, "bulk_modulus_gpa": 33.001, "shear_modulus_gpa": 27.355, "electronic_dielectric_constant": 2.194, "hse06_gap_between_levels_at_gamma_ev": 6.616, "failures": [], "structure_from_the_learned_potential": {"cubic_cell_side_angstrom": 11.216, "positions_angstrom": {"Al": [[10.386, 1.313, 7.218], [5.791, 9.817, 3.739], [8.771, 8.944, 2.998], [4.136, 2.274, 11.102], [5.871, 8.552, 9.37], [2.467, 0.264, 2.816], [6.278, 9.028, 1.085], [7.505, 8.866, 5.874], [10.218, 3.331, 11.194], [2.817, 8.249, 8.244]], "O": [[5.663, 0.264, 4.454], [1.756, 0.598, 4.36], [1.441, 7.275, 8.489], [7.809, 0.475, 0.119], [6.028, 2.745, 3.291], [0.711, 2.676, 3.332], [9.169, 10.418, 2.168], [11.21, 7.221, 6.237], [2.476, 9.92, 8.279], [5.722, 7.662, 0.042], [10.662, 4.848, 3.97], [8.648, 6.502, 11.002], [2.378, 2.22, 0.088], [5.21, 3.453, 0.734], [6.328, 4.833, 10.149], [10.999, 4.412, 10.031], [4.214, 2.949, 9.494], [8.711, 1.206, 7.585], [2.855, 4.999, 5.045], [6.607, 10.557, 2.078], [3.703, 7.674, 6.805], [6.164, 9.843, 10.624], [0.074, 5.184, 7.682], [7.753, 8.082, 1.645], [9.073, 8.527, 6.355], [8.775, 5.92, 2.46], [2.576, 1.362, 8.107], [7.095, 3.133, 8.406], [7.23, 10.58, 6.22], [5.088, 0.865, 0.004], [10.834, 2.802, 8.108], [4.038, 4.36, 2.873], [5.293, 9.272, 7.806], [3.253, 6.996, 3.32], [10.048, 7.29, 8.777], [4.795, 9.268, 5.208], [10.7, 1.561, 5.52], [4.043, 7.781, 9.538], [0.241, 0.128, 7.867], [3.977, 2.738, 4.84], [6.171, 1.52, 6.654], [8.554, 3.401, 10.651], [1.647, 2.914, 5.748], [3.695, 1.59, 2.502], [10.061, 8.202, 3.889], [8.39, 5.336, 8.723], [2.86, 9.759, 2.844], [1.585, 5.087, 2.612], [3.163, 7.907, 0.89], [5.111, 8.681, 2.469], [1.81, 3.816, 8.821], [3.606, 3.662, 7.061], [1.353, 0.397, 1.445], [4.26, 5.612, 0.081], [6.269, 7.646, 6.277], [7.381, 9.069, 4.112], [6.559, 5.524, 1.288], [1.521, 0.145, 10.206], [11.109, 1.793, 11.133], [8.202, 1.688, 2.33], [7.409, 7.818, 9.059], [6.568, 0.622, 9.023], [7.797, 1.421, 4.83], [8.234, 3.868, 3.986], [8.897, 6.239, 5.116], [10.596, 4.012, 1.494]], "P": [[4.978, 8.458, 6.495], [0.284, 4.024, 8.66], [6.681, 0.591, 5.532], [1.263, 1.155, 0.136], [5.603, 4.829, 0.275], [3.01, 3.586, 5.661]], "Si": [[4.178, 7.243, 11.062], [9.105, 5.221, 3.893], [6.393, 0.257, 10.56], [2.929, 5.419, 3.408], [7.239, 1.606, 7.958], [8.615, 6.817, 9.359], [0.814, 1.822, 4.714], [0.274, 4.132, 2.784], [7.706, 4.112, 9.503], [3.484, 8.364, 2.444], [7.948, 6.492, 1.225], [3.068, 2.85, 8.428], [9.879, 7.564, 5.37], [7.576, 2.476, 3.58], [1.672, 0.041, 8.538], [0.075, 6.842, 7.822], [4.435, 2.801, 3.234], [8.011, 0.197, 1.705]]}}, "structure_relaxed_by_dft": {"cubic_cell_side_angstrom": 11.233, "positions_angstrom": {"Al": [[10.404, 1.326, 7.217], [5.799, 9.841, 3.748], [8.781, 8.956, 2.998], [4.146, 2.288, 11.11], [5.889, 8.566, 9.396], [2.477, 0.267, 2.813], [6.288, 9.04, 1.089], [7.523, 8.893, 5.877], [10.238, 3.342, 11.218], [2.824, 8.262, 8.259]], "O": [[5.663, 0.267, 4.468], [1.746, 0.602, 4.344], [1.443, 7.289, 8.489], [7.809, 0.479, 0.119], [6.037, 2.757, 3.305], [0.712, 2.707, 3.343], [9.169, 10.437, 2.174], [11.216, 7.218, 6.244], [2.484, 9.937, 8.304], [5.726, 7.678, 0.043], [10.679, 4.883, 3.972], [8.659, 6.497, 11.029], [2.393, 2.23, 0.083], [5.216, 3.461, 0.737], [6.343, 4.835, 10.18], [11.008, 4.404, 10.034], [4.222, 2.974, 9.508], [8.726, 1.21, 7.575], [2.837, 4.986, 5.041], [6.607, 10.576, 2.083], [3.727, 7.699, 6.824], [6.174, 9.854, 10.652], [0.089, 5.184, 7.696], [7.758, 8.093, 1.65], [9.094, 8.556, 6.355], [8.767, 5.924, 2.478], [2.6, 1.362, 8.117], [7.101, 3.111, 8.453], [7.234, 10.601, 6.219], [5.092, 0.872, 11.205], [10.847, 2.808, 8.106], [4.041, 4.362, 2.874], [5.311, 9.284, 7.833], [3.28, 7.0, 3.33], [10.064, 7.275, 8.791], [4.822, 9.283, 5.229], [10.706, 1.565, 5.516], [4.043, 7.793, 9.553], [0.252, 0.146, 7.867], [3.971, 2.741, 4.838], [6.183, 1.523, 6.662], [8.57, 3.41, 10.689], [1.65, 2.897, 5.757], [3.707, 1.586, 2.501], [10.063, 8.198, 3.885], [8.397, 5.33, 8.746], [2.877, 9.779, 2.844], [1.587, 5.111, 2.611], [3.179, 7.916, 0.9], [5.124, 8.699, 2.478], [1.801, 3.8, 8.832], [3.597, 3.667, 7.061], [1.375, 0.401, 1.433], [4.277, 5.622, 0.081], [6.292, 7.672, 6.296], [7.391, 9.091, 4.115], [6.556, 5.535, 1.294], [1.519, 0.171, 10.214], [11.144, 1.815, 11.168], [8.206, 1.694, 2.331], [7.419, 7.815, 9.089], [6.598, 0.584, 9.021], [7.797, 1.418, 4.832], [8.263, 3.863, 4.004], [8.896, 6.25, 5.139], [10.614, 4.039, 1.493]], "P": [[5.001, 8.481, 6.521], [0.281, 4.02, 8.667], [6.685, 0.595, 5.538], [1.277, 1.171, 0.134], [5.613, 4.835, 0.28], [3.003, 3.578, 5.662]], "Si": [[4.182, 7.253, 11.075], [9.113, 5.232, 3.912], [6.401, 0.25, 10.564], [2.935, 5.424, 3.411], [7.254, 1.595, 7.968], [8.628, 6.813, 9.381], [0.805, 1.826, 4.71], [0.272, 4.16, 2.787], [7.717, 4.106, 9.533], [3.497, 8.375, 2.455], [7.956, 6.499, 1.236], [3.078, 2.859, 8.437], [9.889, 7.575, 5.375], [7.587, 2.483, 3.587], [1.682, 0.051, 8.549], [0.076, 6.841, 7.828], [4.444, 2.801, 3.236], [8.012, 0.203, 1.706]]}}, "run_times": ["melt and quench on the learned potential PET-MAD-S 1.6, 6 runs (100 to 102 atoms): 3,288 to 3,976 s each on 4 vCPUs (Intel Xeon).", "r²SCAN+rVV10 relaxation in VASP, 6 runs (100 to 102 atoms): 207 to 932 s each on 16 vCPUs (AMD EPYC, Intel Xeon).", "r²SCAN response to a field in VASP, 3 runs (100 to 102 atoms): 709 to 1,600 s each on 16 vCPUs (AMD EPYC, Intel Xeon).", "r²SCAN+rVV10 force constants in VASP, 3 runs (100 to 102 atoms): 444 to 884 s each on 16 vCPUs (AMD EPYC, Intel Xeon).", "r²SCAN+rVV10 elastic constants in VASP, 5 runs (100 to 102 atoms): 574 to 1,058 s each on 16 vCPUs (AMD EPYC, Intel Xeon).", "HSE06 levels in VASP, 3 runs (100 to 102 atoms): 116 to 138 s each on 16 vCPUs (AMD EPYC, Intel Xeon).", "r²SCAN optical spectrum in VASP, 3 runs (100 to 102 atoms): 362 to 630 s each on 16 vCPUs (AMD EPYC, Intel Xeon).", "r²SCAN response to a field in VASP (again, by damped steps, as the Born charges had missed their sum rule) (100 atoms): 1,537 s on 16 vCPUs (AMD EPYC)."]}